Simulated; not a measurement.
{"formula": "Ta3MoSe2S6", "space_group": "Imm2", "property": "band gap", "method": {"name": "HSE06, without phonons or spin–orbit coupling", "program": "dft", "known_error": "In our one test on a magnet of a 4d or 5d metal HSE06's gap was about 2 eV wider than the measured one, and in 44 magnetic insulators of 3d metals it missed by 0.7 eV on average."}, "notes": ["Whether the gap is direct is judged in the zone of the magnetic cell, which is twice as large as the crystal's primitive cell and folds its bands.", "HSE06 with spin–orbit coupling isn't set up here for magnets.", "Spin–orbit coupling, which is left out, may change this gap.", "An atomic sphere holds only a third to three quarters of a 4d or 5d ion's spin.", "The remaining notes are on the crystal's structure and ground state.", "The magnetic orders were compared without spin–orbit coupling, which is strong on Ta, and can change which is lowest.", "r²SCAN+rVV10 can give a metal moments that are too large, or that the real one lacks, and can choose the wrong order."], "caution": "Some of these results are doubtful; see the notes after them.", "structure": {"cell": {"a": 3.326, "b": 24.745, "c": 5.762}, "sites": [["Ta", "2a", 0, 0, 0], ["Ta", "4d", 0, 0.2502, 0.0147], ["Mo", "2b", 0, 0.5, 0.0236], ["Se", "4d", 0, 0.0661, 0.3492], ["S", "4d", 0, 0.187, 0.6837], ["S", "4d", 0, 0.3128, 0.6825], ["S", "4d", 0, 0.4372, 0.3449]], "relaxed_in": "r²SCAN+rVV10", "starting_structure": "a calculated one, made by putting other elements into a structure from the Materials Project or the Crystallography Open Database and relaxing it with the learned potential PET-OMat"}, "values": {"band_gap_eV": 0.05, "gap_type": "indirect", "least_direct_gap_eV": 0.36, "band_gap_with_spin_orbit_eV": null, "sizes_of_the_largest_moments_within_atomic_spheres_μB": {"Ta": 0.37, "Mo": 0.33}}, "ground_state": {"method": "r²SCAN+rVV10", "program": "dft", "energy_above_hull_meV_per_atom": 0, "band_gap_eV": 0.0, "band_gap_with_spin_orbit_eV": 0.0, "magnetic_order": "antiferromagnetic"}, "notes_on_the_results": {"notes": ["HSE06's run for the gap ends with other moments than the ground state's: the moment on one Mo goes from 0.02 to 0.33 μB.", "HSE06 can hold up moments and open a false gap in a compound of a 4d or 5d metal that is really a metal, as many ruthenates and molybdates are."]}, "run_times": {"this_property": ["HSE06 single point with band energies, 2 runs (24 atoms, 45 k-points, spin-polarised): 3.0 min (bands at 5 k-points) and 3.6 min (bands at 9 k-points) on 32 vCPUs (AMD EPYC).", "PBEsol+U single point, 5 runs (24 atoms, 10 k-points, spin-polarised): 13 to 41 s each on 4 vCPUs (Intel Xeon 6975P-C), summing to 2.4 min.", "PBEsol+U search for the lowest filling of the orbitals (24 atoms, 10 k-points, spin-polarised, light settings): 34 s on 4 vCPUs (AMD EPYC 9R45).", "HSE06 single point with band energies (24 atoms, 45 k-points, bands at 9 k-points, spin-polarised): 19 min on 32 vCPUs (AMD EPYC).", "Together these used 14 vCPU-hours."]}}